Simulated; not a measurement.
{"formula": "La2O2(O2)", "space_group": "Amm2", "property": "spontaneous polarisation and its reversal", "method": {"name": "r²SCAN, with a search for a non-polar structure from which the Berry phase could be followed, at 0 K", "program": "The DFT code, with our own scripts for that search", "known_error": "In our tests on eight crystals a second program repeated the reference's energy within about 4 meV per atom, but those references all had sound paths to their crystals, and lay less than 200 meV per atom above them."}, "notes": ["The reference was relaxed with its symmetry held, and is given with its own axes, origin and order of sites.", "The search went on to far references, which take a large shear, or a shift of over 1.2 Å for some atom or 0.56 Å as a root mean square.", "Of two far references that were found, DFT was given only the one that a learned potential, PET-OMat, chose after relaxing each itself. No value here is the potential's.", "References were sought only in the crystal's primitive cell. An antipolar order that needs a larger cell wasn't tried, and could lie far lower, even below the crystal.", "The remaining notes are on the crystal's structure and ground state.", "The gap in r²SCAN is typically 20 to 30% too narrow, by our tests."], "caution": "Some of these results are doubtful; see the notes after them.", "values": {"spontaneous_polarisation_μC_per_cm2": null, "switching_barrier_upper_bound_meV_per_atom": null, "polar_well_depth_upper_bound_meV_per_atom": null, "ideal_switching_field_upper_bound_MV_per_cm": null, "reference_energy_above_the_crystal_meV_per_atom": 184, "reference_structure": {"space_group": "Cmcm", "cell": {"a": 3.73, "b": 11.733, "c": 4.164}, "sites": [["La", "4c", 0, 0.3614, 0.25], ["O", "4a", 0, 0, 0], ["O", "4c", 0, 0.7319, 0.25]]}}, "structure": {"cell": {"a": 4.305, "b": 3.748, "c": 11.523}, "sites": [["La", "2a", 0, 0, 0], ["La", "2b", 0.5, 0, 0.2851], ["O", "2a", 0, 0, 0.3729], ["O", "2b", 0.5, 0, 0.9111], ["O", "4c", 0.1735, 0, 0.6491]], "relaxed_in": "r²SCAN", "starting_structure": "a calculated one from the Alexandria database"}, "ground_state": {"method": "r²SCAN", "program": "dft", "energy_above_hull_meV_per_atom": 69, "magnetic_order": "none"}, "notes_on_the_results": {"notes": ["No polarisation or barrier is given. The reference is a non-polar structure halfway to the reversed crystal, but it has no gap, or one under 0.15 eV, in r²SCAN (whose gaps are usually too narrow). Each atom is taken straight to a nearby place of its kind in the reversed copy, so routes on which a group turns far, and most on which layers slide, aren't tried.", "With no path to it, a reference this high says little of how firmly the crystal is polar, and no depth is given for the polar well.", "A far one, in space group I4/mmm, lies 221 meV per atom above the crystal. It gives no polarisation, since it has no gap, or one under 0.15 eV, in r²SCAN (whose gaps are usually too narrow).", "The remaining notes are on the crystal's structure and ground state.", "The crystal lies 69 meV per atom above another structure of this formula, one built by analogy with a form of NdO₂, in space group C2/m."]}, "run_times": {"this_property": ["r²SCAN relaxation, 3 runs (6 atoms): from 10 s (120 k-points, 7 steps) to 19 s (96 k-points, 11 steps) on 4 vCPUs (AMD EPYC), summing to 43 s.", "r²SCAN relaxation, 3 runs (6 atoms, 6 steps): from 11 s (384 k-points) to 15 s (968 k-points) on 16 vCPUs (AMD EPYC), summing to 39 s.", "r²SCAN single point (6 atoms, 972 k-points): 16 s on 4 vCPUs (AMD EPYC).", "The learned potential PET-OMat, screening of polarisation-switching paths (6 atoms, 2 paths): 10 s on 4 vCPUs (Intel Xeon).", "Together these used 15 vCPU-minutes."]}}